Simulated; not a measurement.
{"formula": "Mg2RhPt", "space_group": "Fm-3m", "property": "optical response and colour of a metal", "method": {"name": "r²SCAN", "program": "dft", "known_error": "In our tests on 21 metals, its reflectance near 633 nm missed the measured one by 4 percentage points in the median, but by 19 to 28 in copper, TiN and AuAl₂, and in an earlier test by 38 in VN."}, "notes": ["The spectrum is that of independent particles, without local fields or spin–orbit coupling. The free electrons' damping isn't calculated, but taken as 0.1 eV. The transitions between bands are smeared by 0.1 eV, and their lifetimes, which would smooth peaks and dips, are left out.", "A reflectance is a flat surface's at normal incidence, and the colour is that of its mirror reflection in daylight. They and ε are means over polarisations. The film is free-standing and has that mean ε, and the sunlight is AM1.5G. The sphere is far smaller than the wavelength, and a value for a range is a mean over photon energy.", "The lowest plasmon is taken as the first energy at which ε₁ rises through zero with an ε₂ under 2, or under 5 if that zero is sharp. The strongest peak of energy loss can lie far higher. Over 8 eV ε₁ often grazes zero, so the plasmon can be many eV wide, and another zero could have counted. Its energy hasn't been tested against measurement."], "values": {"unscreened_plasma_energy_of_free_electrons_eV": 6.32, "lowest_plasmon_eV": 15.72, "interband_onset_eV": null, "reflectance_percent": {"450 nm": 51, "550 nm": 65, "633 nm": 66, "650 nm": 66}, "permittivity_at_633_nm": {"ε1": -11, "ε2": 18}, "interband_ε2": {"0.5 eV": 15, "0.75 eV": 18, "1 eV": 23, "1.25 eV": 28, "1.5 eV": 26, "2 eV": 17, "3 eV": 9.7, "5 eV": 5.6}, "plasmonic_quality_−ε1/ε2_at_633_nm": 0.6, "colour_CIELAB": {"L*": 84, "a*": -3, "b*": 10, "C*": 11}, "sunlight_absorbed_by_an_opaque_piece_percent": 34, "daylight_through_a_10_nm_film_percent": 28, "absorption_of_a_small_sphere_in_water_um2_per_um3": {"400 to 700 nm": 21, "700 to 1350 nm": 4.9}, "mean_interband_ε2_from_800_to_2500_nm": 23}, "structure": {"cell": {"a": 6.21}, "sites": [["Mg", "8c", 0.25, 0.25, 0.25], ["Rh", "4a", 0, 0, 0], ["Pt", "4b", 0.5, 0.5, 0.5]], "relaxed_in": "r²SCAN", "starting_structure": "a calculated one from the Open Quantum Materials Database"}, "ground_state": {"method": "r²SCAN", "program": "dft", "energy_above_hull_meV_per_atom": 0, "magnetic_order": "none"}, "notes_on_the_results": {"notes": ["The mean ε₁ first rises through zero at 6.95 eV, but with an ε₂ of 2.2 that is too damped to count as a plasmon. With such a loss a zero counts only if its width is under a fifth of its energy, and this one's width is 2.42 eV. The lowest zero that is sharp, or has little loss, is the plasmon at 15.72 eV.", "Up to 8 eV, the mean ε₂ of the transitions between bands has a local peak of 28 at 1.3 eV. It is already over 1 at 0.3 eV, the lowest energy that is looked at, so no onset is given. A clear window, in which it stays under 1 just above the plasmon, is looked for only where the plasmon lies under 5 eV.", "The absorption of a small sphere of it in water has no strong, clear peak between 0.5 and 5 eV, but rises to 80 μm² per μm³ by 5 eV. The sphere's plasmon needs ε₁ near −3.5 and a small ε₂."]}, "run_times": {"this_property": ["r²SCAN single point with independent-particle optics (4 atoms, 1,024 k-points, 57 bands, k·p interpolation between the k-points): 24 s on 4 vCPUs (AMD EPYC)."]}}